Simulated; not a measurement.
{"formula": "BaSbI", "space_group": "Cmcm", "property": "orbital make-up of the electronic states", "method": {"name": "r²SCAN+rVV10, with Löwdin's projections of the states", "program": "our DFT code", "known_error": "In our tests on 61 crystals, our DFT code and VASP agreed within 0.05 eV on a centre and 1 point on a share nine times in ten, but another choice of orbitals often changes a share by 10 to 60% of itself, and typically moves a centre by 0.1 eV, or by 0.3 for an early metal's d and 0.7 for a metal's p."}, "notes": ["Our DFT code projects the states on free atoms' orbitals, made orthogonal by Löwdin's method, and our own script averages over energy, so counts and shares are approximate.", "A shell's centre is the mean energy of the middle 80% of its filled states, over all its element's atoms, and its marks are the means around their 10% and 90% points. Its count includes its share of the bonds, so a formally empty shell has one too.", "Energies are from the Fermi level, and states are counted down to −17 eV. A shell may have gaps between its marks, so its centre is a mean and needn't be a level. Weight in a distant band can pull a mark far out, and the centre too.", "Densities of states are of both spins, and are converged to about 5%, except beside narrow peaks and in dips. Those at the Fermi level are averaged over about 0.1 eV, so beside a steep edge they take in its tail.", "The rest of the states lies in shells that aren't named, such as most elements' outer s, or in no orbital, as between the atoms. Most metals' empty p shells aren't projected on, so their neighbours' counts and shares take in part of that weight.", "The empty d shell of Ba is projected on for the shares, and not for the counts.", "The d shell of Ba is wide enough to take in part of the neighbours' states, so its weight at the Fermi level can be too high.", "These states are calculated without spin–orbit coupling, which would split Ba 5p, I 5p and Sb 5p."], "structure": {"cell": {"a": 4.471, "b": 24.288, "c": 4.494}, "sites": [["Ba", "4c", 0, 0.1351, 0.25], ["Sb", "4c", 0, 0.7502, 0.25], ["I", "4c", 0, 0.4254, 0.25]], "relaxed_in": "r²SCAN+rVV10", "starting_structure": "a calculated one from the Alexandria database"}, "values": {"filled_shells": {"Ba 5p": {"electrons_per_atom": 6.0, "centre_eV": -13.75, "lower_mark_eV": -14.3, "upper_mark_eV": -13.0}, "Sb 5s": {"electrons_per_atom": 1.8, "centre_eV": -8.7, "lower_mark_eV": -10.4, "upper_mark_eV": -5.1}, "Sb 5p": {"electrons_per_atom": 3.8, "centre_eV": -1.99, "lower_mark_eV": null, "upper_mark_eV": -0.5}, "I 5p": {"electrons_per_atom": 5.7, "centre_eV": -3.43, "lower_mark_eV": -4.1, "upper_mark_eV": -2.8}}, "states_at_the_fermi_level_per_eV_per_atom": 0.13, "mean_states_per_eV_per_atom_in_ranges_from_the_fermi_level": {"−1.5 to 0 eV": 0.42, "−0.3 to 0 eV": 0.28, "0 to 0.3 eV": 0.068, "0 to 1.5 eV": 0.14}, "shares_at_the_fermi_level_percent": {"Sb 5p": 63, "Ba 5d": 26, "Sb 5s": 8, "I 5p": 1, "the rest": 2}, "states_at_the_fermi_level_per_eV_per_atom_of_its_element": {"Ba 5d": 0.098, "Sb 5s": 0.032, "Sb 5p": 0.24, "I 5p": 0.002}}, "ground_state": {"method": "r²SCAN+rVV10", "program": "our DFT code", "energy_above_hull_meV_per_atom": 73, "magnetic_order": "none"}, "notes_on_the_results": {"notes": ["Part of Sb 5p lies far down, among the s bands, which pull its lower mark down to −5.8 eV, so that isn't given as a value.", "Within 1.5 eV of the Fermi level the density of states, per eV and atom and averaged over about 0.1 eV, is highest (0.60) at −1.10 eV. It stays above half of that from −2.23 to −0.12 eV, which reaches beyond those 1.5 eV. Within 1.5 eV of the Fermi level it is lowest (0.048) at +0.05 eV.", "The remaining notes are on the crystal's structure and ground state.", "The crystal lies 73 meV per atom above another structure of this formula, one built by analogy with a form of BaSbBr, in space group P2_1/m."]}, "run_times": {"this_property": ["Our DFT code, r²SCAN+rVV10 single point with density of states, 2 runs (6 atoms, 7×7×7 k-mesh, 15×15×15 k-mesh for the density of states): 39 to 84 s each on 16 vCPUs (Intel Xeon).", "Of these, the runs added for the analysis of the shells (methods run: r²SCAN+rVV10) used 22 vCPU-minutes.", "Of these, the runs added for the analysis of the Fermi level (methods run: r²SCAN+rVV10) used 10 vCPU-minutes.", "A calculation may also rest on runs that weren't added for it."]}}